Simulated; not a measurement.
{"material": "amorphous Si₂₉Sb₉Sn₈Te₅₄", "family": "selector and phase-change alloys", "design": {"base": "Te", "second": "Si", "second_percent": 29, "third": "Sn", "third_percent": 8, "fourth": "Sb", "fourth_percent": 9}, "nominal_atomic_percent": {"Sb": 9.0, "Si": 29.0, "Sn": 8.0, "Te": 54.0}, "method": "One cell of this glass, which learned potentials quenched from the melt and DFT then relaxed. One cell's values scatter about the glass's. The melts were cooled under a load, which was chosen to bring six trial glasses near their measured densities. So fast a quench leaves more disorder than a real glass has, and the composition may really crystallise or unmix. VASP then calculated the cells in r²SCAN+rVV10 at one k-point, without spin. A cell counts as relaxed if no force is over 0.15 eV/Å. A learned potential proposes how the ions follow a strain or a field, and directions in which it slides are pinned. That can leave one cell's modulus a fifth too high. The moduli are Voigt's averages, an upper bound. Neighbours are counted within 0.4 Å of the sum of their covalent radii but not across four-membered rings, and their means are over the atoms. The mean bond length averages each kind of bond's median. The formation energy is from the elements' crystals and molecules, whose runs had their own cutoff and k-meshes, with no correction. The electrons' responses are plain r²SCAN's. The spectrum is of independent electrons on a finer mesh, with the empty bands raised by HSE06's shift. Tauc's line is fitted where α is 100,000 to 400,000 per cm. The index is at 1550 nm, from that spectrum alone. The index leaves out the defects' absorption, below the Tauc gap or under 0.25 eV in r²SCAN. A nearly gapless cell's index can be a fifth from the others'.", "check_against_measurements": {"summary": "Against measurements on chalcogenide films and glasses, this method's mean error, and its root-mean-square error in a change, were: density 3% low and 4% (32 cases, and 1 with no value); Young's modulus 14% low and 20% (32 cases); index 7% high and 11% (18 cases); dielectric constant κ 4% high and 24% (8 cases, and 2 with no value); Tauc gap 22% low and 29% (27 cases). Over amorphous materials of all sorts, they were 1% high and 2% for 50 bond lengths, and 1% high and 13% for 53 coordination numbers. Between like materials the Tauc gap did no better than predicting no change. There were too few cases to judge dielectric constant κ. No formation energy or thermal conductivity was compared.", "properties": {"density": {"bar": "met", "least_change_taken_as_resolved": "10%"}, "Young's modulus": {"bar": "missed, with an error in a change of 20%, against a bar of 13% and 44% for predicting no change", "least_change_taken_as_resolved": "22%"}, "refractive index": {"bar": "missed, with an error in a change of 11%, against a bar of 3.5% and 22% for predicting no change", "least_change_taken_as_resolved": "13%"}, "mean bond length": {"bar": "missed, with an error in a change of 2.7% among films, against a bar of 2% and 22% for predicting no change", "least_change_taken_as_resolved": "4%"}, "mean coordination number": {"bar": "missed, with an error in a change of 13% (15% among films), against a bar of 10% and 69% for predicting no change", "least_change_taken_as_resolved": "17%"}}, "failed": {"Tauc gap, between like materials": "an error in a change of 29%, against a bar of 9% and 24% for predicting no change"}}, "atoms_in_the_cell": {"Sb": 10, "Si": 29, "Sn": 8, "Te": 54}, "density_g_per_cm3": 4.914, "youngs_modulus_gpa": 26.662, "mean_coordination": 2.792, "mean_bond_length_angstrom": 2.638, "formation_energy_ev_per_atom": 0.004, "static_dielectric_constant": 20.41, "refractive_index": 3.856, "tauc_gap_ev": 0.718, "bulk_modulus_gpa": 19.113, "shear_modulus_gpa": 10.518, "electronic_dielectric_constant": 12.43, "hse06_gap_between_levels_at_gamma_ev": 0.778, "failures": [], "structure_from_the_learned_potential": {"cubic_cell_side_angstrom": 14.858, "positions_angstrom": {"Sb": [[14.406, 3.048, 6.289], [1.928, 13.707, 8.457], [4.138, 4.735, 14.245], [11.905, 10.033, 5.108], [9.144, 12.985, 6.145], [13.43, 1.524, 8.699], [0.527, 4.154, 2.944], [6.619, 4.21, 8.055], [0.294, 5.246, 0.227], [6.654, 11.14, 10.92]], "Si": [[7.434, 4.184, 11.596], [9.453, 10.838, 13.664], [12.992, 11.804, 12.654], [4.854, 6.835, 10.148], [9.015, 7.367, 5.939], [4.628, 5.314, 1.851], [10.421, 2.578, 6.414], [11.509, 5.155, 4.062], [12.579, 12.83, 14.746], [11.67, 0.155, 14.474], [3.215, 1.49, 5.952], [13.523, 13.83, 11.611], [9.5, 13.247, 2.171], [3.107, 10.172, 6.619], [1.06, 1.233, 5.16], [14.388, 9.883, 12.857], [13.271, 3.86, 13.941], [2.785, 7.142, 8.987], [6.977, 6.553, 9.121], [5.553, 3.577, 3.149], [1.653, 8.976, 9.918], [4.346, 13.456, 7.477], [3.046, 9.942, 11.584], [2.723, 10.714, 4.383], [14.636, 8.26, 11.173], [1.726, 10.324, 13.476], [5.513, 2.533, 14.399], [7.665, 4.095, 4.074], [10.996, 6.156, 6.134]], "Sn": [[2.465, 13.198, 3.386], [1.678, 12.78, 14.303], [4.989, 9.785, 0.72], [7.901, 0.38, 12.25], [7.339, 10.767, 4.954], [11.496, 7.497, 13.184], [0.547, 7.019, 5.355], [1.415, 3.956, 11.099]], "Te": [[4.709, 9.347, 3.593], [14.516, 12.735, 1.465], [9.511, 4.808, 2.519], [11.085, 13.425, 4.109], [13.135, 6.649, 2.986], [11.42, 0.404, 11.998], [7.271, 12.11, 13.553], [9.519, 8.824, 3.923], [11.041, 4.966, 14.213], [5.658, 1.433, 1.844], [7.203, 12.419, 2.539], [1.058, 10.628, 8.045], [13.37, 8.709, 14.835], [12.143, 2.657, 4.464], [6.38, 6.959, 1.352], [8.275, 8.534, 8.058], [9.379, 0.424, 0.706], [1.89, 3.065, 14.231], [10.761, 4.513, 8.01], [4.133, 3.708, 5.303], [0.913, 14.731, 12.355], [4.977, 0.861, 12.643], [2.246, 8.91, 0.572], [8.141, 2.042, 5.499], [12.323, 7.531, 10.475], [13.475, 3.584, 11.485], [7.871, 3.379, 13.944], [1.137, 5.357, 8.4], [1.555, 1.481, 2.714], [13.47, 13.472, 9.162], [13.291, 1.807, 0.595], [5.282, 11.134, 7.542], [8.984, 8.455, 14.15], [5.714, 0.162, 8.882], [10.795, 11.35, 0.983], [4.964, 4.325, 10.809], [8.338, 2.506, 10.017], [12.713, 7.868, 6.865], [2.54, 6.227, 2.971], [7.966, 13.362, 9.607], [4.041, 12.242, 11.128], [10.788, 11.191, 11.566], [2.926, 1.638, 8.451], [0.455, 9.649, 4.064], [10.958, 0.544, 7.717], [1.373, 6.647, 12.31], [0.505, 13.733, 5.931], [4.993, 8.393, 12.173], [4.678, 14.402, 5.09], [10.798, 11.157, 7.424], [8.395, 6.433, 11.21], [4.051, 12.989, 0.852], [3.561, 7.701, 6.626], [6.887, 6.051, 5.507]]}}, "structure_relaxed_by_dft": {"cubic_cell_side_angstrom": 14.942, "positions_angstrom": {"Sb": [[14.507, 3.053, 6.473], [1.947, 13.824, 8.548], [4.158, 4.688, 14.326], [11.898, 10.087, 5.068], [9.284, 13.239, 6.224], [13.643, 1.495, 8.906], [0.42, 4.158, 2.901], [5.954, 4.653, 7.98], [0.327, 5.138, 0.124], [6.702, 11.121, 11.07]], "Si": [[7.511, 4.009, 11.534], [9.494, 10.896, 13.754], [13.086, 11.863, 12.778], [4.881, 6.901, 10.252], [8.983, 7.394, 6.012], [4.641, 5.309, 1.846], [10.496, 2.569, 6.524], [11.544, 5.197, 4.146], [12.658, 12.876, 14.866], [11.712, 0.102, 14.506], [3.224, 1.515, 5.963], [13.696, 13.832, 11.68], [9.595, 13.282, 2.211], [3.142, 10.251, 6.705], [1.032, 1.24, 5.237], [14.47, 9.956, 12.992], [13.273, 3.874, 13.86], [2.807, 7.236, 9.078], [6.951, 6.659, 9.177], [5.631, 3.573, 3.123], [1.683, 9.086, 10.017], [4.376, 13.536, 7.544], [3.05, 10.034, 11.726], [2.825, 10.771, 4.456], [14.75, 8.384, 11.26], [1.715, 10.424, 13.632], [5.623, 2.523, 14.428], [7.731, 4.077, 4.139], [10.979, 6.196, 6.222]], "Sn": [[2.447, 13.207, 3.416], [1.663, 12.869, 14.497], [5.024, 9.774, 0.814], [8.068, 0.324, 12.206], [7.498, 10.895, 5.107], [11.586, 7.576, 13.197], [0.575, 7.144, 5.369], [1.332, 4.011, 11.036]], "Te": [[4.834, 9.409, 3.722], [14.564, 12.944, 1.565], [9.585, 4.775, 2.561], [11.191, 13.557, 4.142], [13.221, 6.655, 3.056], [11.642, 0.417, 12.011], [7.296, 12.116, 13.696], [9.512, 8.841, 3.961], [11.089, 5.072, 14.264], [5.753, 1.447, 1.816], [7.303, 12.47, 2.643], [1.083, 10.738, 8.136], [13.468, 8.693, 14.921], [12.284, 2.731, 4.618], [6.39, 6.952, 1.265], [8.198, 8.636, 8.083], [9.427, 0.323, 0.661], [1.915, 2.964, 14.201], [10.744, 4.544, 8.09], [4.003, 3.719, 5.104], [1.064, 14.67, 12.343], [5.083, 0.817, 12.702], [2.251, 8.932, 0.597], [8.215, 2.057, 5.599], [12.435, 7.776, 10.474], [13.401, 3.919, 11.347], [7.971, 3.341, 13.959], [1.12, 5.484, 8.429], [1.395, 1.459, 2.752], [13.542, 13.428, 9.232], [13.335, 1.83, 0.45], [5.326, 11.204, 7.623], [8.998, 8.471, 13.948], [5.815, 0.18, 8.905], [10.872, 11.364, 0.998], [4.982, 4.359, 10.806], [8.513, 2.302, 10.063], [12.732, 7.934, 6.856], [2.492, 6.229, 2.955], [7.956, 13.353, 9.635], [4.133, 12.29, 11.237], [10.844, 11.408, 11.696], [3.0, 1.654, 8.47], [0.49, 9.799, 4.152], [11.147, 0.517, 7.804], [1.385, 6.69, 12.345], [0.537, 13.796, 6.002], [4.944, 8.46, 12.352], [4.629, 14.454, 5.114], [10.867, 11.216, 7.415], [8.579, 6.224, 11.113], [4.054, 13.044, 0.919], [3.573, 7.767, 6.707], [6.891, 6.108, 5.424]]}}, "run_times": ["melt and quench on a learned NEP in LAMMPS, and an anneal on PET-MAD-S 1.6, 6 runs (96 to 101 atoms): 1,202 to 1,680 s each on 4 vCPUs (AMD EPYC).", "r²SCAN+rVV10 relaxation in VASP, 6 runs (96 to 101 atoms): 571 to 3,922 s each on 16 vCPUs (AMD EPYC, Intel Xeon).", "r²SCAN response to a field in VASP, with no result: 129 s on 16 vCPUs (AMD EPYC).", "r²SCAN+rVV10 elastic constants in VASP, 6 runs (96 to 101 atoms): 795 to 1,534 s each on 16 vCPUs (AMD EPYC, Intel Xeon).", "HSE06 levels in VASP, 4 runs (96 to 101 atoms): 132 to 282 s each on 16 vCPUs (AMD EPYC, Intel Xeon).", "r²SCAN optical spectrum in VASP, 4 runs (96 to 101 atoms): 379 to 1,152 s each on 16 vCPUs (AMD EPYC, Intel Xeon).", "r²SCAN response to a field in VASP, 3 runs (99 to 101 atoms): 1,635 to 3,170 s each on 16 vCPUs (AMD EPYC, Intel Xeon).", "r²SCAN+rVV10 force constants in VASP, 3 runs (99 to 101 atoms): 632 to 951 s each on 16 vCPUs (AMD EPYC)."]}